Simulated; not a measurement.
{"formula": "ZnSe", "space_group": "F-43m", "property": "the elastic constants, and the bulk, shear and Young's moduli, in a hybrid", "method": {"name": "small strains in a hybrid, starting from the crystal as relaxed in HSEsol", "program": "dft", "run_in": "HSEsol", "as_run": ["The DFT code strained the relaxed crystal in HSEsol. Its stresses are corrected for a coarse k-mesh by runs of r²SCAN."], "in_general": "The crystal is strained slightly along each independent direction, in the hybrid that relaxed it and its own magnetic order. Each cell's atoms are relaxed on a coarse k-mesh, and r²SCAN's change of stress on a fine one corrects for that, except in a magnetic or correlated insulator, or where a strain nearly closes r²SCAN's gap. The moduli are Hill's means at 0 K. The DFT code relaxes the crystal and each strained cell's atoms, and gives the stresses. Our own scripts combine them and fit the constants."}, "notes": ["The DFT code strained the relaxed crystal in HSEsol. Its stresses are corrected for a coarse k-mesh by runs of r²SCAN."], "structure": {"cell": {"a": 5.635}, "sites": [["Zn", "4a", 0, 0, 0], ["Se", "4c", 0.25, 0.25, 0.25]], "relaxed_in": "HSEsol", "starting_structure": "a measured one from the Crystallography Open Database"}, "values": {"bulk_modulus_in_GPa": 68, "shear_modulus_in_GPa": 30, "Young's_modulus_in_GPa": 79}, "notes_on_the_results": {"notes": ["Elastic constants in GPa (atoms relaxed under strains of about 1%): C₁₁ = 93.3, C₁₂ = 55.1, C₄₄ = 41.5.", "A polycrystal, by Hill's mean: bulk modulus 67.9 GPa, shear modulus 30.4 GPa, Young's modulus 79.4 GPa, Poisson's ratio 0.31.", "Held at the hybrid's lattice and not its own, and with its atoms relaxed, r²SCAN gives a bulk modulus of 70.1 GPa and a shear modulus of 30.2 GPa."]}, "run_times": {"this_calculation": ["r²SCAN relaxation in a fixed cell for the elastic constants, 3 runs (2 atoms, 432 k-points): from 4 s (1 step) to 7 s (3 steps) on 4 vCPUs (AMD EPYC), summing to 18 s.", "HSEsol relaxation in a fixed cell for the elastic constants, 2 runs (2 atoms, 5×5×5 k-mesh, 2 steps): 14 s each on 16 vCPUs (AMD EPYC).", "r²SCAN single point for the elastic constants, 4 runs (2 atoms): from 1 s (5×5×5 k-mesh) to 3 s (432 k-points) on 4 vCPUs (AMD EPYC), summing to 8 s.", "Together these used 9.2 vCPU-minutes."]}}